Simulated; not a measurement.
{"formula": "Sc2Mg2Hf", "space_group": "I4/mmm", "property": "plasma frequency and Fermi velocity", "method": {"name": "r²SCAN", "program": "The DFT code and BoltzTraP2 26.3.1", "known_error": "In our tests on 28 metals, its plasma frequencies missed the measured ones by 13% in the median and were mostly too high, most of all in the magnets Fe and FeSn, at 1.7 and 2.6 times the measured."}, "notes": ["BoltzTraP2 interpolated the bands from 198 irreducible k-points. The sums over the Fermi surface are at 300 K, without spin–orbit coupling. The plasma frequency is Drude's, unscreened. All electrons are taken to have one mean free path λ, which isn't calculated. Correlations that make electrons heavier are left out."], "structure": {"cell": {"a": 3.239, "c": 22.07}, "sites": [["Sc", "4e", 0, 0, 0.4017], ["Mg", "4e", 0, 0, 0.2027], ["Hf", "2a", 0, 0, 0]], "relaxed_in": "r²SCAN", "starting_structure": "a calculated one from the Alexandria database"}, "values": {"plasma_frequency_eV": 3.05, "rms_fermi_velocity_1e5_m_per_s": 3.39, "resistivity_times_mean_free_path_1e-16_ohm_m2": 19.3, "lowest_plasma_frequency_eV": 1.7, "highest_plasma_frequency_eV": 3.53, "resistivity_times_mean_free_path_along_best_axis_1e-16_ohm_m2": 14.4, "resistivity_times_mean_free_path_along_worst_axis_1e-16_ohm_m2": 59.5}, "ground_state": {"method": "r²SCAN", "program": "dft", "energy_above_hull_meV_per_atom": 0, "magnetic_order": "none"}, "notes_on_the_results": {"notes": ["The plasma frequency is 3.53 eV in the ab plane and 1.70 along c, with a root mean square of 3.05. On their own k-mesh, these sums have 0.72 states per eV and atom at the Fermi level.", "The resistivity times λ is 14.4 × 10⁻¹⁶ Ω m² in the ab plane and 59.5 along c, with a harmonic mean of 19.3."]}, "run_times": {"this_property": ["r²SCAN single point with band energies, 3 runs (5 atoms, 400 k-points): from 11 s (bands at 72 k-points) to 19 s (bands at 320 k-points) on 4 vCPUs (AMD EPYC), summing to 47 s.", "BoltzTraP2, band interpolation and Boltzmann transport, 2 runs (5 atoms, 5 bands): 4 s (72 irreducible k-points) and 4 s (198 irreducible k-points) on 4 vCPUs (AMD EPYC).", "Together these used 3.7 vCPU-minutes."]}}